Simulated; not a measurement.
{"formula": "AgTaS3", "space_group": "Cmcm", "property": "point defect", "of": {"defect": "Cl on S's site", "site": ["S", "4c", 0, 0.8962, 0.25]}, "method": {"name": "HSE06 supercell at one k-point, with the atoms held where r²SCAN left them after a search in PBEsol, and corrected for its size", "program": "VASP 6.6.1, with our DFT code for the band gap and the permittivities, and pydefect 0.10.1 for the correction", "known_error": "Twenty donors' levels were 0.13 eV from measured ones on average, but the eight deeper than 0.1 eV were 0.3 off and the worst 1.2; those tests had no host whose gap r²SCAN closes."}, "notes": ["A shallow level's depth isn't the hybrid's own, since the model takes its mass and permittivity from the study in r²SCAN.", "The values leave out spin–orbit coupling.", "The remaining notes are on the crystal's structure and ground state.", "A real form can lie above another if it is made at high pressure or temperature. DFT can also misrank two forms, as r²SCAN puts rutile above anatase, and hcp Co above bcc.", "r²SCAN puts Cu's and Ag's filled d levels too high, so such a compound's gap is typically 0.6 to 1.1 eV too narrow, and can close."], "caution": "Some of these results are doubtful; see the notes after them.", "values": {"host_band_gap_eV": 0.39, "stable_charges": [1, 0], "transition_levels": [{"charges": "+1/0", "above_valence_band_eV": 0.36, "below_conduction_band_eV": 0.03, "kind": "shallow donor"}]}, "structure": {"cell": {"a": 3.387, "b": 14.139, "c": 7.781}, "sites": [["Ag", "4a", 0, 0, 0], ["Ta", "4c", 0, 0.2627, 0.25], ["S", "4c", 0, 0.8962, 0.25], ["S", "8f", 0, 0.3266, 0.5707]], "relaxed_in": "r²SCAN", "starting_structure": "a measured one from the Crystallography Open Database"}, "ground_state": {"method": "r²SCAN", "program": "our DFT code", "energy_above_hull_meV_per_atom": 11, "magnetic_order": "none"}, "notes_on_the_results": {"notes": ["Charges from +1 to −1 were calculated, in a supercell of 50 atoms whose images lie 10.3 Å apart. There, at one mean-value k-point, away from Γ, VASP relaxed eleven defect structures with PBEsol, and then, with r²SCAN, the best at each charge that the defect held. A relaxation stops, often at its first step in the second functional, once it is predicted to gain under 4 meV more in the first or 8 meV in the second, and that gain is counted. One that runs out of steps may have up to 50 meV left. The size correction (after Kumagai and Oba) uses a static permittivity of 12 to 20 by axis, from our DFT code's perturbation theory with r²SCAN. That functional gives this crystal next to no gap, so the permittivity is a rough one, from a coarse k-mesh that avoids the points of high symmetry, and with the response to a field in HSE06. Of two sites it is on the one that is lowest at a charge of +1, by 0.24 eV in PBEsol. Its other charges were started only there, and on another site its levels may differ.", "VASP then ran HSE06 on two of the defect's structures and on the perfect cell, with the atoms held. Those are the states that were stable in r²SCAN or might become so, and the hybrid hasn't tested any other charge. The valence-band top is the perfect cell's highest level, moved by r²SCAN's step from its k-point to the true top, and the gap of 0.4 eV is HSE06's by our DFT code.", "As the Fermi level rises through the gap, the defect's charge goes from +1 to 0. (+1/0) is shallow: no deeper state of its electron was found, and a hydrogen-like model with a calculated band mass of 0.47 free-electron masses binds it by roughly 0.027 eV. No negative state was found to be stable in the gap.", "Counting from the valence-band top, the study from r²SCAN's energies, in the same gap, has (+1/0) shallow, about 0.027 eV from the conduction-band bottom by a hydrogen-like model.", "At a charge of +1, it has 2 Ta at 2.57 Å, where S had 2 Ag at 2.44 Å and 2 Ta at 2.54 Å (of which 2 Ag are now 3.33 to 3.36 Å away), and 2 Ag atoms have moved 1.5 to 1.6 Å off their sites.", "In HSE06 some of the charge is in a band at a charge of 0, so that state is left out.", "At a charge of −1 the extra electrons spread widely from each of the search's usual starting structures that settled in PBEsol, whose conduction band lies too low. So four distorted starting structures were relaxed again at a k-point where that band lies 0.40 eV higher. None gave a settled structure with those electrons localised in the gap. A DX centre isn't ruled out.", "These further numbers aren't settled. A state at a charge of 0 isn't counted, since some of the charge is in a band. If it is counted, then by HSE06's own states, at +1 and 0, (+1/0) lies 0.36 eV inside the conduction band. The energy of so spread an electron depends on the cell. At its one k-point, the perfect crystal's lowest empty level lies 0.53 eV above the conduction-band bottom, and the electron gains up to 0.14 eV by exchange with itself.", "With so narrow a gap in r²SCAN the bands are far from parabolic, so the band mass is rough, and so is a shallow level's depth. Only the nearest neighbours are listed, so longer bonds may be left out.", "In r²SCAN the crystal's bands meet or nearly do, so its step to the valence-band top is rough.", "The remaining notes are on the crystal's structure and ground state.", "The crystal lies 11 meV per atom above another structure of this formula, one from our own calculations in space group P-1."]}, "run_times": {"this_property": ["Our DFT code, r²SCAN single point (10 atoms, 60 k-points): 10 s on 4 vCPUs (Intel Xeon).", "Our DFT code, HSE06 single point with band energies, 2 runs (10 atoms, 80 k-points): 31 s (bands at 1 k-point) and 58 s (bands at 6 k-points) on 16 vCPUs (AMD EPYC).", "Our DFT code, HSE06 single point (10 atoms, 80 k-points): 23 s on 16 vCPUs (AMD EPYC).", "Our DFT code, r²SCAN single point with band energies (10 atoms, 108 k-points, bands at 4 k-points): 14 s on 4 vCPUs (Intel Xeon).", "Our DFT code, r²SCAN DFPT permittivity and Born charges with their ground state, stopped by an error (10 atoms, 60 k-points): 3.4 min on 16 vCPUs (Intel Xeon).", "Our DFT code, HSE06 DFPT permittivity and Born charges with their ground state (10 atoms, 60 k-points): 7.6 min on 32 vCPUs (AMD EPYC).", "Our DFT code, r²SCAN DFPT Γ-point phonons with their ground state (10 atoms, 60 k-points): 8.9 min on 16 vCPUs (Intel Xeon).", "pydefect, finite-size charge corrections, 11 runs: 1 to 2 s each on 4 vCPUs, summing to 21 s.", "Its runs, timed or not, include those on the perfect crystal, and the semilocal search for the defect's structures."]}}